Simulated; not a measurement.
{"what": "The passage of one W atom through monolayer h-BN with a single B vacancy whose 3 rim atoms are replaced by O.", "series": ["Metals through monolayer h-BN with a single B vacancy whose 3 rim atoms are replaced by O (the metal changes)", "W through openings in monolayer h-BN (the opening changes)"], "method": "Plane-wave PAW DFT in our DFT code, with a smooth cutoff about 540 eV, Gaussian smearing of 0.01 eV, a dipole correction and a search for lower electronic states at each minimum and top. Structures, and every value that names no other method, are from r²SCAN+rVV10 on Γ alone, at its own lattice constant. The values of HSE06+rVV10, rev-vdW-DF2, RPBE are single points at those structures, and not their own minima or saddles. HSE06's rVV10 has our DFT code's own fitted damping. RPBE has no dispersion. The periodic cell is neutral, with one guest, and the sheet free-standing, with no substrate, metal film or field. Energies are static, with no zero-point or thermal terms, and with collinear spin and no spin–orbit coupling.", "search": "The learned potential PET-MAD-S 1.6 proposed the structures: it dropped the atom on up to ten spots of each face (or of one, where they're alike) and put it at 16 random places in the sheet, all within 2.3 Å of the defect's middle, and relaxed 15 ways through, of which 1 had its minima relaxed in DFT. The minima and tops given here were then relaxed in r²SCAN+rVV10, with every atom free and the cell fixed, the tops by a climbing elastic band. The atom was also dropped into the widest channel in r²SCAN+rVV10 itself. The path is the lowest over all those hops, which may be joined through copies by symmetry. Hops that looked far lower than the highest weren't climbed. No path was tried on which the atom stays behind in place of one of the sheet's, so a lower route may exist.", "lab_check": "The barriers are unchecked, as we found no measured one for a metal's passage through a known opening. Against related measurements, mostly on supported sheets or bulk crystals, r²SCAN+rVV10 missed two of our marks. Taking a top under the free atom's energy plus 0.3 eV as passable, it gave 4 of 5 reported outcomes (3 of them inferred with DFT's help), but not the only one that was blocked, Au at bilayer silica. For K on graphene it gave a binding 46% (0.46 eV) stronger, and a height just over 7% lower, than those on graphite, against marks of 25% and 7%. It met our marks on 6 bond lengths in graphene's holes (1.2% off on average; 4 are EXAFS fits of N-doped carbon powders) and on adatoms' sites and magnetism (5 of 6 right, but not Co's site).", "known_errors": "The search can miss a lower path or minimum. A second one, with other random starts and twice the effort, moved 5 of 58 random cases' barriers by over 0.1 eV: one down by 0.4 eV (53%), and four up by 8 to 14%. Another learned potential led DFT to a barrier over 0.1 eV lower in 2 of 27 (by 4 to 5%), and to such a deeper minimum in 1 of 28 (by 7% of its binding). Cells about twice as large moved 10 barriers by 0.05 eV on average (1.5% of their mean, but 45% of the smallest), and their binding energies by up to 7%, though the cases that depend most on the k-mesh weren't among them. In 4 cases VASP, on the same structures, differed by up to 0.02 eV in the barrier (at most 8%) and up to 0.13 eV in the binding energy (29% of that one).", "definitions": "A minimum counts if the guest has pulled none of the sheet's atoms from its place and lies within 3.1 Å of the defect's axis, or else only where no other was found. A landing is the lowest such one that an atom dropped from that side relaxed into, which can lie within the sheet, or at which the proposed paths stopped at over 0.5 Å from the middle on that side, if the way from there has the same top. A barrier is the path's top over that landing, so it leaves out the energy to get away again afterwards. The binding energy is the free atom's and the empty sheet's, less that of the deepest minimum that counts, which needn't lie on the path. A height is over the sheet's middle plane, as that lies about the atom. The solid metal is bcc W.", "doubts": ["Some of these results are doubtful; see the notes after them."], "empty_sheet": {"cell": "O3B35N33", "unstrained_lattice_constant_A": 2.499, "faces_are_alike": true, "widest_straight_channel_radius_to_the_nuclei_A": 1.54, "buckling_A": 0.01, "cell_moment_muB": {"r²SCAN+rVV10": 0.0, "HSE06+rVV10": 0.0, "rev-vdW-DF2": 0.0, "RPBE": 0.0}, "highest_filled_and_lowest_empty_level_from_the_upper_vacuum_eV": {"r²SCAN+rVV10": [-6.14, -0.83], "HSE06+rVV10": [-6.69, -1.02]}, "about": "This is the lowest form that was found from starts near the plain cut. One whose atoms have hopped to other sites could be lower.", "largest_move_as_the_opening_relaxed_A": 0.1}, "free_atom_moment_muB": {"r²SCAN+rVV10": 6.0, "HSE06+rVV10": 6.0, "rev-vdW-DF2": 6.0, "RPBE": 6.0}, "outcome": "A trap lies on the path, out of which the atom has to climb about 3.4 eV in r²SCAN+rVV10, more than the barrier from above. In r²SCAN+rVV10 the cell's moment is 6 μB at the upper landing and 2 at the top, so the barrier assumes that the spin changes freely on the way.", "energies": {"barrier_from_above_eV": {"r²SCAN+rVV10": 2.22, "HSE06+rVV10": 2.35, "rev-vdW-DF2": 1.74, "RPBE": 2.17}, "binding_energy_eV": {"r²SCAN+rVV10": 0.36, "HSE06+rVV10": 0.3, "rev-vdW-DF2": 0.33, "RPBE": -0.18}, "top_over_the_free_atom_eV": {"r²SCAN+rVV10": 1.86, "HSE06+rVV10": 2.05, "rev-vdW-DF2": 1.41, "RPBE": 2.34}, "deepest_minimum_over_the_solid_metal_eV": {"r²SCAN+rVV10": 8.0}, "top_over_the_solid_metal_eV": {"r²SCAN+rVV10": 10.22}, "deepest_minimum_over_an_adatom_on_the_perfect_sheet_eV": {"r²SCAN+rVV10": -0.02, "HSE06+rVV10": 0.02, "rev-vdW-DF2": 0.02, "RPBE": 0.06}, "top_over_an_adatom_on_the_perfect_sheet_eV": {"r²SCAN+rVV10": 2.2, "HSE06+rVV10": 2.37, "rev-vdW-DF2": 1.76, "RPBE": 2.23}}, "agreement": {"barrier_from_above": "The 4 functionals span 0.61 eV (27% of r²SCAN+rVV10's value), and agree on the sign.", "binding_energy": "The 4 functionals span 0.54 eV (150% of r²SCAN+rVV10's value), and differ in sign.", "top_over_the_free_atom": "The 4 functionals span 0.93 eV (50% of r²SCAN+rVV10's value), and agree on the sign."}, "landing_from_above": {"height_A": 2.54, "nearest_neighbours_A": {"O": [2.97, 2.97, 2.98]}, "guest_hirshfeld_moment_muB": 5.64, "guest_bader_charge_e": 0.06, "largest_move_of_a_sheet_atom_A": 0.01, "cell_moment_muB": {"r²SCAN+rVV10": 6.0, "HSE06+rVV10": 6.0, "rev-vdW-DF2": 6.0, "RPBE": 6.0}, "highest_filled_and_lowest_empty_level_from_the_upper_vacuum_eV": {"r²SCAN+rVV10": [-3.7, -1.78], "HSE06+rVV10": [-4.21, -2.08]}}, "top_of_the_path": {"height_A": 0.15, "nearest_neighbours_A": {"O": [1.99, 2.05, 2.14], "B": [2.04, 2.24, 2.43], "N": [2.3]}, "guest_hirshfeld_moment_muB": 1.83, "guest_bader_charge_e": 1.32, "sheet_bonds_opened": ["B–O from 1.37 to 2.66 Å"], "largest_move_of_a_sheet_atom_A": 1.63, "cell_moment_muB": {"r²SCAN+rVV10": 2.0, "HSE06+rVV10": 2.0, "rev-vdW-DF2": 2.0, "RPBE": 2.0}, "highest_filled_and_lowest_empty_level_from_the_upper_vacuum_eV": {"r²SCAN+rVV10": [-3.8, -2.46], "HSE06+rVV10": [-4.18, -2.25]}, "energy_of_bending_the_sheet_alone_eV": 8.2}, "lower_minimum_with_an_atom_of_the_sheet_out_of_its_place": {"under_the_deepest_that_counts_eV": 1.21, "height_A": -0.7, "from_the_axis_A": 0.81, "nearest_neighbours_A": {"O": [1.7, 2.35, 2.35], "B": [2.11, 2.11]}, "sheet_bonds_opened": ["B–O from 1.37 to 2.83 Å", "B–O from 1.37 to 2.83 Å"]}, "path": {"about": "From above to below, in r²SCAN+rVV10. Energies count from the landing from above, and the images' include the smearing's entropy.", "steps": [{"minimum_eV": 0.0, "height_A": 2.54, "nearest_neighbours_A": {"O": [2.97, 2.97, 2.98]}}, {"hop": "climbed", "top_eV": 2.22, "images_height_A": [2.54, 1.94, 1.17, 0.15, -0.38, -0.5, -0.94, -0.88, -0.7], "images_eV": [0.0, 0.27, 1.05, 2.22, 0.77, 1.66, -0.24, -0.25, -1.21], "images_cell_moment_muB": [6.0, 6.0, 2.0, 2.0, 2.0, 0.0, 0.0, 0.0, 0.0], "its_dips_relaxed": [{"minimum_eV": 0.72, "height_A": -0.49, "nearest_neighbours_A": {"O": [1.94, 1.96, 2.12], "B": [2.28, 2.29, 2.63]}}]}, {"minimum_eV": -1.21, "height_A": -0.7, "nearest_neighbours_A": {"O": [1.7, 2.35, 2.35], "B": [2.11, 2.11]}}, {"hop": "climbed", "top_eV": 0.51, "images_height_A": [-0.7, -0.93, -0.77, -0.19, 0.0], "images_eV": [-1.21, -0.54, -0.08, 0.51, 0.43], "images_cell_moment_muB": [0.0, 2.0, 2.0, 2.0, 2.0]}, {"minimum_eV": 0.43, "height_A": 0.0, "nearest_neighbours_A": {"O": [2.04, 2.04, 2.16], "B": [2.06, 2.06], "N": [2.27]}}, {"hop": "not climbed, as it looked far lower than the highest"}, {"minimum_eV": -1.21, "height_A": 0.7, "nearest_neighbours_A": {"O": [1.7, 2.35, 2.35], "B": [2.11, 2.11]}}, {"hop": "a copy of another by symmetry", "top_eV": 2.22, "images_height_A": [0.7, 0.88, 0.94, 0.5, 0.38, -0.15, -1.17, -1.94, -2.54], "images_eV": [-1.21, -0.25, -0.24, 1.66, 0.77, 2.22, 1.05, 0.27, 0.0], "images_cell_moment_muB": [0.0, 0.0, 0.0, 0.0, 2.0, 2.0, 2.0, 6.0, 6.0], "its_dips_relaxed": [{"minimum_eV": 0.72, "height_A": 0.49, "nearest_neighbours_A": {"O": [1.94, 1.96, 2.12], "B": [2.28, 2.29, 2.63]}}]}, {"minimum_eV": 0.0, "height_A": -2.54, "nearest_neighbours_A": {"O": [2.97, 2.97, 2.98]}}], "crosses_this_far_from_the_axis_A": 0.7}, "structures": {"about": "Cartesian positions in Å, from r²SCAN+rVV10, of the guest and of 24 of the sheet's atoms about its way.", "cell": [[14.996, 0.0, 0.0], [-7.498, 12.987, 0.0], [0.0, 0.0, 14.0]], "empty": ["O 1.34 -0.77 0.00", "B -1.22 2.17 0.00", "O 0.00 1.54 0.00", "N -1.25 3.62 0.00", "B 1.27 -2.14 0.00", "N 2.51 -2.89 0.00", "B 2.49 -0.03 0.00", "N 3.76 -0.73 0.00", "B 1.22 2.17 0.00", "N 2.46 1.42 0.00", "B 0.00 4.34 0.00", "N 1.25 3.62 0.00", "B 3.76 -2.17 0.00", "B 3.72 2.15 0.00", "N -3.76 -0.73 0.00", "B -3.76 -2.17 0.00", "N -2.51 -2.89 0.00", "B -2.49 -0.03 0.00", "O -1.34 -0.77 0.00", "B -3.72 2.15 0.00", "N -2.46 1.42 0.00", "B 0.00 -4.30 0.00", "B -1.27 -2.14 0.00", "N 0.00 -2.84 0.00"], "landing_from_above": ["W 0.00 -0.01 2.54", "O 1.34 -0.77 -0.01", "B -1.22 2.18 0.00", "O 0.00 1.54 0.00", "N -1.25 3.62 0.00", "B 1.27 -2.15 -0.01", "N 2.51 -2.89 -0.01", "B 2.50 -0.03 -0.01", "N 3.76 -0.73 -0.01", "B 1.22 2.18 0.00", "N 2.46 1.42 -0.01", "B 0.00 4.34 0.00", "N 1.25 3.62 -0.01", "B 3.76 -2.17 0.00", "B 3.73 2.15 0.00", "N -3.76 -0.73 0.00", "B -3.76 -2.17 0.00", "N -2.51 -2.89 -0.01", "B -2.50 -0.03 0.00", "O -1.34 -0.77 -0.01", "B -3.73 2.15 0.00", "N -2.46 1.42 -0.01", "B 0.00 -4.30 0.00", "B -1.27 -2.15 -0.01", "N 0.00 -2.84 -0.01"], "top_of_the_path": ["W 0.24 -0.59 -0.21", "O 1.71 -0.34 -1.53", "B -1.24 2.17 -0.27", "O 0.04 1.54 -0.29", "N -1.24 3.59 -0.16", "B 1.29 -2.26 0.26", "N 2.53 -2.93 0.21", "B 2.56 0.04 -0.52", "N 3.75 -0.73 -0.09", "B 1.30 2.22 -0.19", "N 2.52 1.49 -0.16", "B 0.01 4.34 -0.06", "N 1.26 3.64 -0.06", "B 3.75 -2.16 0.08", "B 3.76 2.19 0.01", "N -3.79 -0.73 0.05", "B -3.79 -2.18 0.18", "N -2.54 -2.90 0.22", "B -2.61 -0.06 -0.39", "O -1.65 -0.89 -0.97", "B -3.73 2.14 -0.13", "N -2.47 1.40 -0.30", "B -0.01 -4.33 -0.09", "B -1.33 -2.17 0.02", "N -0.01 -2.87 -0.16"]}, "notes_on_the_results": {"doubts": ["The top is a crossing of two electronic states, and not a smooth saddle. Other functionals would put that crossing elsewhere, so their single points there are probably too low."]}, "run_times": ["relaxation with r²SCAN+rVV10 in our DFT code (2 atoms): 4 s on 8 vCPUs (AMD EPYC).", "starting structures, relaxed by the learned potential PET-MAD-S 1.6 (71 atoms): 59 s on 4 vCPUs (AMD EPYC).", "r²SCAN+rVV10 relaxations in our DFT code, with searches for lower electronic states, 12 runs (71 to 72 atoms): 30 to 612 s each on 16 vCPUs (AMD EPYC).", "a search for resting places and paths, by the learned potential PET-MAD-S 1.6 (72 atoms): 934 s on 8 vCPUs (AMD EPYC).", "r²SCAN+rVV10 climbing elastic band in our DFT code, with a search for lower electronic states at its top, 2 runs (72 atoms): 1,285 to 2,639 s each on 16 vCPUs (AMD EPYC, Intel Xeon).", "single points in our DFT code, with searches for lower electronic states, by r²SCAN+rVV10, rev-vdW-DF2, RPBE, 4 runs (1 to 72 atoms): 58 to 362 s each on 16 vCPUs (AMD EPYC, Intel Xeon).", "HSE06+rVV10 single point in our DFT code, started from r²SCAN+rVV10's, with searches for lower electronic states, 4 runs (1 to 72 atoms): 14 to 28 s each on one H200.", "single points in our DFT code, with searches for lower electronic states, by r²SCAN+rVV10 (71 atoms): 60 s on 16 vCPUs (AMD EPYC).", "r²SCAN+rVV10 relaxation of the solid metal in our DFT code (1 atoms): 14 s on 8 vCPUs (AMD EPYC)."]}